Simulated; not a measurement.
{"property": "hyperfine couplings of a paramagnetic defect, as ESR and ENDOR would see them", "host": "bixbyite Y₂O₃", "formula": "Y2O3", "defect": "Ca on a site of Y next to Hf on a site of Y", "symbol": "Ca_Y–Hf_Y", "charge": -1, "spin_S": "1/2", "lies_on": "site 1 of Y's 2 kinds (6 O at a mean 2.28 Å in the crystal) and site 2 of Y's 2 kinds (6 O at a mean 2.28 Å in the crystal)", "method": "Every coupling is calculated by DFT, and not measured, in the plane-wave PAW program VASP 6.6.1 (a patched build), with the tensors as in Szász, Hornos, Marsman and Gali (Phys. Rev. B 88, 075202). Each is under its method's name: the screened hybrid HSE06; DD-PBE0, an unscreened hybrid with a share of 1/ε∞ = 0.267 of exact exchange (with ε∞ from r²SCAN in our DFT code); the meta-GGA r²SCAN; or the GGA PBEsol. With less exact exchange a trapped carrier tends to spread further. The cell has 160 sites, on r²SCAN's lattice from our DFT code, with the Γ point alone, a cutoff of 400 eV and the PAW files Ca_sv_GW, Hf_sv, O and Y_sv. The starting structure and the spin came from an earlier search over sites, shapes and spins, in r²SCAN and HSE06 in our DFT code. HSE06 relaxed it at that spin, aiming at forces under 0.05 eV/Å. Each method was then made self-consistent at that one structure and spin, from HSE06's orbitals. The contact term includes VASP's perturbative term for the core's polarisation at O, which VASP finds with a GGA's potential in every method. It leaves out the frozen core's polarisation at Ca, Hf and Y. No quadrupole coupling is given for Hf, as the field gradient there depends too much on the PAW file or on spin–orbit coupling. The calculation is scalar-relativistic, with no spin–orbit coupling, and so has no g shift and no orbital term. It has no vibrations either. Nuclear spins, moments and abundances are from EasySpin's table, after Stone (IAEA INDC(NDS)-0658 and 0650).", "lab_check": "Couplings of a host's own d metal, or of a guest like it, with spin in its d shell are hardly checked, and may be as poor as those of other transition metals. For transition-metal guests' own nuclei, the method missed its check against 28 measured couplings: HSE06's median error in a coupling's size was 39%, with 8 within 30%. DD-PBE0's was 39%, r²SCAN's 51% and PBEsol's 48%. Even the 16 d³ and d⁵ ions of V to Fe, which have little orbital moment, were all too small in size in HSE06, by 30 to 57%. The 5 d⁷ and d⁸ ions of Co, Ni and Cu, whose orbital term is left out, were all too large, by 15 to 216%. For nuclei other than transition-metal guests' own, the method passed its check against 73 measured couplings of 45 centres: HSE06's median error in a coupling's size was 7%, with 65 within 30%. DD-PBE0's was 7%, r²SCAN's 10% and PBEsol's 19%. HSE06's median error in 16 measured quadrupole couplings' sizes was 8%, and 58 of 71 centres had the point group of their source's model. Signs weren't checked, and many of the measured values were read from abstracts or from others' tables. Another 8 measured centres have no finished calculation.", "known_error": "In tests in HSE06 on a few centres, the largest coupling of the atom with the most spin changed by up to 7% in a cell twice as large (5 centres, in SiC, AlN, Si₃N₄ and HfO₂), by up to 3% with a higher cutoff and finer grids (9 centres), and by under 1% when relaxed further (10). In the first two of those tests, weaker couplings changed by up to 11% and 6%. All of those were at the Γ point. For five more centres in smaller cells of InGaZnO₄, In₂O₃ and ZnO, three of them at a mean-value point, the higher cutoff and finer grids changed none by over 4%. In narrower gaps the spin reaches further, and the errors are larger: for Se⁺ in Si, in PBEsol, 512 sites on a mesh changed the nearest Si's coupling by about 20%, and a weaker one by over a factor of two. Each PAW file was tested on a few small radicals or free ions, against all-electron X2C in PySCF in the same functional, with the coupling's operator by our own code. Each isotope below has VASP's error in a for the worst test with s-like spin, and for the worst with pure p or d spin, whose a comes from polarisation alone, where there was such a test. Those errors are percentages of the all-electron HSE06 value, and a positive one lies on the side away from zero. With p or d spin, much of r²SCAN's and PBEsol's difference from HSE06 in a is this error in the core's treatment, so b and the atoms' spins compare the functionals more fairly. The field gradients weren't tested in that way. Quadrupole couplings of B, Zn, Ga, Ge and In may be somewhat off. Searching 61 defects again, with three times the random moves, found a lower state at 7 of their 183 stable charges (4%).", "definitions": "Couplings are for H = S·A·I, with the state's whole spin S, and include the sign of the isotope's magnetic moment. The isotropic part a is the contact term. The axial part b is half of the dipolar principal value of largest size, so an axial tensor has a + 2b along its axis and a − b across it. At g = 2, 28.0 MHz splits a line by 1 mT. Vzz is the electric field gradient's principal value of largest size, and η is |Vxx − Vyy|/|Vzz|. In the methods other than HSE06, b and Vzz are from the principal values whose axes lie nearest to HSE06's. An atom's spin is the net spin, in electrons, of all the space that is nearer to it than to any other atom, so a vacancy's is shared among its neighbours. The parts by angular momentum are those within its PAW sphere, which misses much of a diffuse orbital and can take in some of a neighbour's. Places are in Å from the defect's middle. They and the axes are in the Cartesian frame of the primitive cell below. A small v is a vacancy.", "notes": ["Spin lies in the d shell of Y. Except in high-spin d⁵ and octahedral d³, the missing orbital term can change its couplings by up to a factor of three, or even their sign."], "structure_in_HSE06": {"in_words": "One Hf lies on a 6-fold site of Y, with 6 O at 2.06 to 2.20 Å. One Ca lies on a 6-fold site of Y, with 6 O at 2.35 to 2.46 Å. Those two atoms are 3.50 Å apart.", "atoms_as_element_x_y_z_spin": ["Hf -1.32 1.15 0.01 0.00", "Ca 1.32 -1.15 -0.01 0.00", "O 0.10 0.51 -1.34 0.00", "O -2.79 0.48 1.32 0.05", "O -0.26 2.71 0.95 0.00", "O -2.41 2.70 -0.96 0.00", "O -0.15 0.01 1.42 0.00", "O -2.57 -0.04 -1.37 0.00", "O 2.73 -2.25 -1.54 0.00", "O -0.23 -2.54 -1.11 0.00", "O 2.42 -2.67 1.42 0.00", "O 2.84 0.28 1.11 0.00"]}, "spin_on_all_atoms_by_element": {"HSE06": {"Ca": 0.0, "Hf": 0.0, "O": 0.39, "Y": 0.61}, "DD-PBE0": {"Ca": 0.0, "Hf": 0.0, "O": 0.39, "Y": 0.6}, "r²SCAN": {"Ca": 0.0, "Hf": 0.0, "O": 0.39, "Y": 0.6}, "PBEsol": {"Ca": 0.0, "Hf": 0.01, "O": 0.4, "Y": 0.59}}, "isotopes": {"¹⁷⁷Hf": {"I": "7/2", "γ/2π_MHz/T": 1.728, "Q_barn": 3.37, "natural_abundance_percent": 18.6, "tests_on_radicals": {"with pure d spin": "none", "with s-like spin": {"all_electron_a_in_HSE06_MHz": 511, "VASP's_error_percent": {"HSE06": 10, "r²SCAN": 10, "PBEsol": 12}}, "VASP's_error_in_b_in_HSE06_percent": -7}}, "⁴³Ca": {"I": "7/2", "γ/2π_MHz/T": -2.869, "Q_barn": -0.0408, "natural_abundance_percent": 0.135, "tests_on_radicals": {"with s-like spin": {"all_electron_a_in_HSE06_MHz": -299, "VASP's_error_percent": {"HSE06": 2, "r²SCAN": 3, "PBEsol": 3}}, "VASP's_error_in_b_in_HSE06_percent": -3}}, "⁸⁹Y": {"I": "1/2", "γ/2π_MHz/T": -2.095, "natural_abundance_percent": 100.0, "tests_on_radicals": {"with pure d spin": "none", "with s-like spin": {"all_electron_a_in_HSE06_MHz": -782, "VASP's_error_percent": {"HSE06": 3, "r²SCAN": 4, "PBEsol": 3}}, "VASP's_error_in_b_in_HSE06_percent": 8}}, "¹⁷O": {"I": "5/2", "γ/2π_MHz/T": -5.774, "Q_barn": -0.0256, "natural_abundance_percent": 0.038, "tests_on_radicals": {"with s-like spin": {"all_electron_a_in_HSE06_MHz": -275, "VASP's_error_percent": {"HSE06": 3, "r²SCAN": 15, "PBEsol": 6}}, "with pure p spin": {"all_electron_a_in_HSE06_MHz": -58.8, "VASP's_error_percent": {"HSE06": 5, "r²SCAN": 69, "PBEsol": 19}}, "VASP's_error_in_b_in_HSE06_percent": 2}}}, "about_the_shells": "No symmetry was imposed on the runs. The approximate point group has those of the crystal's operations that keep the nearby atoms within 0.07 Å (0.2 Å in a flexible network, if its bonds match), and the main spins and their couplings within 15%, in HSE06 or on a mesh if one was run. Spins and tensors are averaged over it, since the supercell and its k-point often have less symmetry than the defect. Where they split like nuclei by more than that, the group found is too low. A shell is the nuclei of one element that lie about as far from the defect's middle and whose principal values match within about 5% of the largest, by symmetry or by chance. Its values are their mean, and its place, neighbours and axis are those of one of them. Only the defect's own atoms, those with the most spin and the most strongly coupled are given, and none that lies nearly as close to the defect's image in the next cell. The values are for one frozen structure, whose spin can be gathered on fewer atoms than ESR finds. A real centre that hops or tunnels between like distortions shows their average, and one on another of the host's sites may differ.", "approximate_point_group": "C1", "shells": [{"nucleus": "¹⁷⁷Hf", "count": 1, "role": "the defect's own", "place_Å": "-1.32 1.15 0.01", "from_the_nearest_atom_with_the_most_spin_Å": 3.53, "neighbours": "6 O at 2.06 to 2.20 Å", "spin_on_each_atom": {"HSE06": 0.004, "DD-PBE0": 0.004, "r²SCAN": 0.004, "PBEsol": 0.005}, "spin_in_its_sphere_in_HSE06": {"d": 0.003}, "isotropic_a_MHz": {"HSE06": 10.0, "DD-PBE0": 9.84, "r²SCAN": 10.6, "PBEsol": 15.6}, "axial_b_MHz": {"HSE06": 0.14, "DD-PBE0": 0.14, "r²SCAN": 0.15, "PBEsol": 0.13}, "principal_values_in_HSE06_MHz": [10.3, 10.0, 9.8], "axis_of_b_in_HSE06": "0.88 -0.26 -0.40"}, {"nucleus": "⁴³Ca", "count": 1, "role": "the defect's own", "place_Å": "1.32 -1.15 -0.01", "from_the_nearest_atom_with_the_most_spin_Å": 5.4, "neighbours": "6 O at 2.35 to 2.46 Å", "spin_on_each_atom": {"HSE06": 0.0, "DD-PBE0": 0.0, "r²SCAN": 0.0, "PBEsol": 0.001}, "isotropic_a_MHz": {"HSE06": -0.46, "DD-PBE0": -0.42, "r²SCAN": -0.65, "PBEsol": -1.5}, "axial_b_MHz": {"HSE06": -0.02, "DD-PBE0": -0.02, "r²SCAN": -0.02, "PBEsol": -0.02}, "principal_values_in_HSE06_MHz": [-0.49, -0.45, -0.44], "quadrupole_coupling_eQVzz/h_MHz": {"HSE06": -4.25, "DD-PBE0": -4.24, "r²SCAN": -4.21, "PBEsol": -4.0}, "η_in_HSE06": 0.2}, {"nucleus": "⁸⁹Y", "count": 1, "role": "the one with the most spin in HSE06", "place_Å": "-4.08 -1.06 0.10", "neighbours": "6 O at 2.27 to 2.35 Å", "spin_on_each_atom": {"HSE06": 0.175, "DD-PBE0": 0.174, "r²SCAN": 0.175, "PBEsol": 0.165}, "spin_in_its_sphere_in_HSE06": {"s": 0.011, "p": 0.019, "d": 0.092, "f": 0.003}, "isotropic_a_MHz": {"HSE06": -45.4, "DD-PBE0": -45.5, "r²SCAN": -42.9, "PBEsol": -50.3}, "axial_b_MHz": {"HSE06": -2.06, "DD-PBE0": -2.12, "r²SCAN": -2.01, "PBEsol": -1.87}, "principal_values_in_HSE06_MHz": [-49.6, -43.6, -43.2], "axis_of_b_in_HSE06": "-0.53 0.58 0.62"}, {"nucleus": "⁸⁹Y", "count": 1, "place_Å": "-4.08 1.46 2.95", "from_the_nearest_atom_with_the_most_spin_Å": 3.8, "neighbours": "6 O at 2.24 to 2.38 Å", "spin_on_each_atom": {"HSE06": 0.147, "DD-PBE0": 0.147, "r²SCAN": 0.143, "PBEsol": 0.133}, "spin_in_its_sphere_in_HSE06": {"s": 0.007, "p": 0.023, "d": 0.067, "f": 0.004}, "isotropic_a_MHz": {"HSE06": -29.0, "DD-PBE0": -29.3, "r²SCAN": -26.1, "PBEsol": -30.1}, "axial_b_MHz": {"HSE06": -3.11, "DD-PBE0": -3.17, "r²SCAN": -3.28, "PBEsol": -2.76}, "principal_values_in_HSE06_MHz": [-35.2, -26.5, -25.2], "axis_of_b_in_HSE06": "0.64 0.58 0.51"}, {"nucleus": "⁸⁹Y", "count": 1, "place_Å": "-6.58 1.80 0.09", "from_the_nearest_atom_with_the_most_spin_Å": 3.8, "neighbours": "6 O at 2.24 to 2.39 Å", "spin_on_each_atom": {"HSE06": 0.128, "DD-PBE0": 0.128, "r²SCAN": 0.125, "PBEsol": 0.117}, "spin_in_its_sphere_in_HSE06": {"s": 0.005, "p": 0.019, "d": 0.059, "f": 0.004}, "isotropic_a_MHz": {"HSE06": -21.7, "DD-PBE0": -21.9, "r²SCAN": -18.9, "PBEsol": -23.5}, "axial_b_MHz": {"HSE06": -2.64, "DD-PBE0": -2.68, "r²SCAN": -2.77, "PBEsol": -2.35}, "principal_values_in_HSE06_MHz": [-27.0, -19.6, -18.6], "axis_of_b_in_HSE06": "0.53 -0.50 0.69"}, {"nucleus": "⁸⁹Y", "count": 1, "place_Å": "-6.94 -1.06 2.60", "from_the_nearest_atom_with_the_most_spin_Å": 3.79, "neighbours": "6 O at 2.24 to 2.38 Å", "spin_on_each_atom": {"HSE06": 0.129, "DD-PBE0": 0.129, "r²SCAN": 0.126, "PBEsol": 0.118}, "spin_in_its_sphere_in_HSE06": {"s": 0.005, "p": 0.019, "d": 0.06, "f": 0.004}, "isotropic_a_MHz": {"HSE06": -21.0, "DD-PBE0": -21.2, "r²SCAN": -18.1, "PBEsol": -22.5}, "axial_b_MHz": {"HSE06": -2.64, "DD-PBE0": -2.69, "r²SCAN": -2.78, "PBEsol": -2.36}, "principal_values_in_HSE06_MHz": [-26.3, -18.9, -17.9], "axis_of_b_in_HSE06": "0.49 0.69 -0.53"}, {"nucleus": "¹⁷O", "count": 1, "place_Å": "-5.38 -0.14 3.93", "from_the_nearest_atom_with_the_most_spin_Å": 4.15, "neighbours": "4 Y at 2.22 to 2.28 Å", "spin_on_each_atom": {"HSE06": 0.067, "DD-PBE0": 0.068, "r²SCAN": 0.066, "PBEsol": 0.06}, "spin_in_its_sphere_in_HSE06": {"s": 0.002, "p": 0.013}, "isotropic_a_MHz": {"HSE06": -16.1, "DD-PBE0": -16.6, "r²SCAN": -18.2, "PBEsol": -14.1}, "core's_part_of_a_in_HSE06_MHz": 2.17, "axial_b_MHz": {"HSE06": -3.54, "DD-PBE0": -3.64, "r²SCAN": -3.89, "PBEsol": -2.96}, "principal_values_in_HSE06_MHz": [-23.2, -12.9, -12.4], "axis_of_b_in_HSE06": "0.10 -0.18 0.98", "quadrupole_coupling_eQVzz/h_MHz": {"HSE06": -0.88, "DD-PBE0": -0.89, "r²SCAN": -0.94, "PBEsol": -0.87}, "η_in_HSE06": 0.89}, {"nucleus": "¹⁷O", "count": 1, "place_Å": "-5.00 2.78 1.40", "from_the_nearest_atom_with_the_most_spin_Å": 4.16, "neighbours": "4 Y at 2.21 to 2.28 Å", "spin_on_each_atom": {"HSE06": 0.063, "DD-PBE0": 0.064, "r²SCAN": 0.061, "PBEsol": 0.056}, "spin_in_its_sphere_in_HSE06": {"s": 0.002, "p": 0.012}, "isotropic_a_MHz": {"HSE06": -14.3, "DD-PBE0": -14.7, "r²SCAN": -16.2, "PBEsol": -12.4}, "core's_part_of_a_in_HSE06_MHz": 1.99, "axial_b_MHz": {"HSE06": -3.24, "DD-PBE0": -3.33, "r²SCAN": -3.6, "PBEsol": -2.68}, "principal_values_in_HSE06_MHz": [-20.8, -11.3, -10.9], "axis_of_b_in_HSE06": "0.23 0.96 -0.13", "quadrupole_coupling_eQVzz/h_MHz": {"HSE06": -0.86, "DD-PBE0": -0.86, "r²SCAN": -0.91, "PBEsol": -0.84}, "η_in_HSE06": 0.85}], "agreement_between_methods": {"about": "Each is against HSE06. The overlap is 1 − Σ|s − s′|/Σ(|s| + |s′|) over all atoms, and is 1 where their spins are the same. The counts and the mean are over the shells above that have a principal value of 5 MHz or more in HSE06, and the mean is of the changes' sizes, in the principal value whose axis lies nearest to that of HSE06's largest. DD-PBE0 has nearly HSE06's share of exact exchange in this host, so their agreement is little test.", "DD-PBE0": {"overlap_of_the_atoms'_spins": 1.0, "shells_with_the_same_sign_of_a": "7 of 7", "same_strongest_shell": true, "mean_change_in_the_largest_principal_value_percent": 2}, "r²SCAN": {"overlap_of_the_atoms'_spins": 0.98, "shells_with_the_same_sign_of_a": "7 of 7", "same_strongest_shell": true, "mean_change_in_the_largest_principal_value_percent": 9}, "PBEsol": {"overlap_of_the_atoms'_spins": 0.92, "shells_with_the_same_sign_of_a": "7 of 7", "same_strongest_shell": true, "mean_change_in_the_largest_principal_value_percent": 14}}, "host_crystal": {"space_group": "Ia-3", "primitive_cell_Å": ["5.3045 5.3045 5.3045", "5.3045 -5.3045 -5.3045", "-5.3045 5.3045 -5.3045"], "supercell_matrix": [[-1, 1, 0], [0, -1, 1], [1, 2, 1]], "nearest_image_Å": 15}, "run_times": ["a rough start in PBEsol or PBEsol+U, an HSE06 relaxation, and the couplings in HSE06 and then in the three other methods, in VASP (160 atoms): 6,186 s on 32 vCPUs (Intel Xeon)."]}